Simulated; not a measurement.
{"film": "amorphous In–Ga oxide (In:Ga = 1:5)", "defect": "one H in an oxygen vacancy", "method": "Plane-wave PAW DFT in VASP 6.6.1, with the potentials In_d, Ga_d_GW, Zn, O and H, at 450 eV, in a periodic amorphous cell of about 72 metal atoms, made self-consistent at the one k-point (¼, ¼, ¼). Each run begins with a rough one in PBEsol, which in a charged cell gives a BRMIX warning, as it starts from neutral atoms. Every run is a single point at a structure that r²SCAN relaxed in our DFT code, in a cell that a learned potential had quenched. A defect's structure is a minimum from a search about one site. It needn't be the lowest there, nor its charge the stable one. The cell has one defect for about 100 O, and a uniform background cancels any charge. Its O are matched to the perfect film's by the least movement, which also names any vacant site, and a distance from the defect is from the nearest of that site and its H. r²SCAN and LAK are meta-GGAs, and HSE06 is a screened hybrid. A shift is a core electron's binding energy, as XPS sees it, less its element's mean in the perfect cell. An initial-state shift has no hole, and is that of the depth of r²SCAN's 1s level, for the metals too. A shift with the hole comes from the cost in total energy of taking an electron from one atom's O 1s, In 3d, Ga 2p or Zn 2p shell and out of the cell, while the valence electrons relax, without spin, and the atoms and the other core electrons are held. That cost less the 1s level's depth is set against its mean over eight O, or two atoms of that metal, drawn at random from the perfect cell, and the difference is added to the initial-state shift. A defect's cell is aligned with the perfect one on the levels of the half of the atoms that lie furthest from the defect. The atoms described are any hydroxyl's O, the nearest metal to any H on metal and, where electrons are trapped, the nearby metal or pair of metals whose spheres gain most s electrons in r²SCAN. Beside an H, those must also match the metals that hold the electrons in our DFT code. If that leaves no O or no metal, the most changed one is added, which is that within 4 Å whose 1s level the defect moves most, up or down. In, Ga and Zn count as bonded to O within 2.65, 2.35 and 2.5 Å, and to H within 2.45, 2.2 and 2.25, and H to O within 1.3.", "film's_making": "The film is modelled by 8 cubic, periodic and stoichiometric cells of 180 atoms, with no surface and no hydrogen of their own. A learned potential cooled each from a melt, at 10 K/ps from 1,900 to 700 K, at no pressure. r²SCAN relaxed the cells to zero pressure, though a cube keeps a shear stress of about 1 GPa, and aged them: it put a vacancy (neutral, and +2) or a proton at each O, or a hydride beside each metal atom, relaxed, undid that and relaxed again, and kept any form that was over 0.04 eV lower with no O–O or metal–metal bond. A wider search can still find lower ones. A sputtered or ALD film isn't made so, and its structure may differ.", "known_errors": "An initial-state shift can have the wrong sign beside a defect: in our first 450 or so defects, r²SCAN's hole added 0.4 to 1.0 eV at a hydroxyl, and took 0.3 to 1.0 eV from a metal with trapped electrons, 0.2 ± 0.1 from a hydride's metal and 0.1 ± 0.2 from an O beside a vacancy. Beside a charged defect that was alone, with no free carriers, the shifts would be roughly 0.2 eV higher for each positive charge and lower for each negative one, which can be 100% of them, and that isn't added. The few drawn atoms leave the zero of the shifts with a hole unsure by about 0.04 eV, or 8% of a shift of 0.5 eV. In five defects' cells, a cutoff of 600 eV or four k-points moved r²SCAN's shifts by at most 0.01 eV, or 2% of their mean size. Between gases, such shifts were within about 5% of those of PySCF with all electrons, though each metal had only two or three gases. No larger cell was tried, and no second code has repeated a film.", "lab_check": "Against hydroxyls' measured O 1s shifts in eight crystalline hydroxides and oxyhydroxides, r²SCAN's were 14% (0.16 eV) off on average, mostly too small, which passes our bar of 25%. LAK's and HSE06's were 12% off. In amorphous InGaZnO₄, ZnGa₂O₄ and ZnAl₂O₄, seven separations of O 1s from a metal's line, less the same in that metal's own oxide, were 92% (0.23 eV) off in r²SCAN, which misses that bar, though the sources themselves scatter by 0.1 to 0.3 eV. The shifts of metal–metal bonds in GaSe and InSe had the right sign and were 33% too small, but are too few for a test. No shift at a vacancy or a hydride was checked.", "series": "XPS shifts: single H atoms in oxygen vacancies in amorphous In–Ga oxide (In:Ga = 1:5)", "cell": {"name": "cell 1, site 151", "atoms_with_no_defect": "In12 Ga60 O108", "side_Å": 12.97, "film's_density_g/cm³": 5.5}, "charge": "+1", "hydrogen_is": "H on metal", "metals_about_the_vacant_site_in_the_perfect_film": "Ga3", "atoms_within_4_Å_of_the_defect_or_described_below,_by_their_numbers_in_this_cell,_xyz_in_Å": "the vacant site: -0.01 -0.29 0.38; H 179: 0.00 0.00 0.00; Ga 58: -1.40 -0.45 -0.89; Ga 55: 1.04 1.49 0.43; O 168: 0.74 -2.22 1.18; Ga 71: -0.99 -1.85 1.75; O 176: -0.11 1.81 1.89; O 79: -1.96 -2.03 0.18; O 76: -2.50 0.85 0.09; O 154: -0.41 -1.77 -1.93; O 170: 0.02 2.50 -0.88; O 165: 2.59 1.01 -0.39; O 118: -1.29 0.82 -2.40; In 3: 1.21 -2.82 -0.78; O 98: -1.92 -0.55 2.75; Ga 56: -1.81 2.49 -0.43; Ga 51: 0.15 2.01 -2.69; Ga 46: -1.22 1.17 3.23; O 92: 2.21 -1.67 -2.16; O 157: 1.37 0.74 -3.23; Ga 49: 0.79 -1.04 -3.35; Ga 57: 2.39 -2.83 1.88; O 133: 1.95 3.07 1.35; In 11: 3.27 0.36 -2.23", "atoms": [{"line": "O 1s of atom 168", "is": "the most changed O within 4 Å", "neighbours_(and_how_many_O_each_metal_has)": "Ga at 1.86 Å (4 O), Ga at 1.90 Å (4 O), In at 2.10 Å (5 O)", "from_the_defect_Å": 2.21, "in_the_perfect_film": "Ga at 1.86 Å (4 O), Ga at 1.92 Å (5 O), In at 2.05 Å (5 O)", "moved_from_there_Å": 0.49, "initial-state_shift_in_r²SCAN_eV": 0.7, "of_which_the_change_from_the_perfect_film_eV": 0.68, "shift_with_the_hole_eV": {"r²SCAN": 0.61, "LAK": 0.64, "HSE06": 0.65}}, {"line": "Ga 2p of atom 58", "is": "the nearest metal to an H on metal", "neighbours": "O at 1.95, 1.96, 1.98 and 1.99 Å; H at 1.72 Å; nearest metal Ga at 3.00 Å", "from_the_defect_Å": 1.72, "in_the_perfect_film": "O at 1.90, 1.95, 1.98, 1.98 and 1.98 Å; nearest metal Ga at 2.79 Å", "moved_from_there_Å": 0.03, "initial-state_shift_in_r²SCAN_eV": 0.72, "of_which_the_change_from_the_perfect_film_eV": 0.37, "shift_with_the_hole_eV": {"r²SCAN": 0.48, "LAK": 0.53, "HSE06": 0.52}}], "other_atoms_within_4_Å": {"columns": "the atom (and its neighbours), its distance from the defect in Å, its initial-state shift in r²SCAN, and the change in that from the perfect film, in eV", "rows": ["Ga 55 (4 O and 1 H, was 5 O) 1.87 0.47 0.38", "Ga 71 (4 O, was 5 O) 2.30 1.00 0.53", "O 176 (Ga3) 2.59 0.14 0.30", "O 79 (Ga3) 2.62 0.71 0.45", "O 76 (Ga3) 2.64 0.25 0.21", "O 154 (InGa3) 2.65 0.28 0.10", "O 170 (Ga3) 2.65 0.60 0.09", "O 165 (InGa2) 2.81 -0.34 0.24", "O 118 (Ga3) 2.85 0.25 -0.11", "In 3 (5 O) 3.04 0.51 0.19", "O 98 (Ga3) 3.06 1.11 0.45", "Ga 56 (4 O) 3.11 0.20 0.07", "Ga 51 (4 O) 3.36 0.54 -0.05", "Ga 46 (4 O) 3.43 0.17 0.22", "O 92 (In2Ga2) 3.51 0.10 0.01", "O 157 (InGa2) 3.58 0.34 -0.01", "Ga 49 (5 O) 3.59 0.33 -0.02", "Ga 57 (4 O) 3.80 0.18 0.28", "O 133 (Ga4) 3.88 0.39 0.28", "In 11 (6 O) 3.97 -0.57 0.01"]}, "initial-state_shifts_in_r²SCAN_of_the_cell's_107_O": {"mean_change_from_the_perfect_film_of_the_12_within_4_Å_eV": 0.23, "greatest_eV": {"here": 1.18, "at_the_same_sites_in_the_perfect_film": 0.76}, "number_over_+0.8_eV": {"here": 3, "at_the_same_sites_in_the_perfect_film": 0}}, "rough_addition_to_the_shifts_beside_the_defect_if_it_were_alone,_with_no_background_or_free_carriers,_as_a_point_charge_in_the_film's_calculated_static_permittivity_eV": 0.22, "mean_seconds_for_one_hole_on_16_vCPUs,_with_the_last_two_starting_from_r²SCAN's_orbitals": {"the start in PBEsol": 286, "r²SCAN": 460, "LAK": 527, "HSE06": 2896}, "run_times": ["r²SCAN ground state, with core levels and field gradients, in VASP, 2 runs (180 atoms): 590 to 823 s each on 16 vCPUs (AMD EPYC, Intel Xeon).", "single points with a core hole in r²SCAN, then LAK, then HSE06, in VASP, 2 runs (180 atoms): 3,926 to 4,415 s each on 16 vCPUs (AMD EPYC).", "LAK ground state, with core levels and field gradients, in VASP (180 atoms): 1,177 s on 16 vCPUs (Intel Xeon).", "HSE06 ground state, with core levels and field gradients, in VASP (180 atoms): 3,080 s on 16 vCPUs (Intel Xeon)."]}